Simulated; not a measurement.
{"formula": "CuCrS2", "space_group": "R3m", "property": "orbital make-up of the electronic states", "method": {"name": "r²SCAN, with Löwdin's projections of the states", "program": "our DFT code", "known_error": "In our tests on 61 crystals, our DFT code and VASP agreed within 0.05 eV on a centre and 1 point on a share nine times in ten, but another choice of orbitals often changes a share by 10 to 60% of itself, and typically moves a centre by 0.1 eV, or by 0.3 for an early metal's d and 0.7 for a metal's p."}, "notes": ["Our DFT code projects the states on free atoms' orbitals, made orthogonal by Löwdin's method, and our own script averages over energy, so counts and shares are approximate.", "A shell's centre is the mean energy of the middle 80% of its filled states, over all its element's atoms, and its marks are the means around their 10% and 90% points. Its count includes its share of the bonds, so a formally empty shell has one too.", "Energies are from the valence-band top, and states are counted down to −12 eV, or −17 for Cr 3d and S 3p. A shell may have gaps between its marks, so its centre is a mean and needn't be a level. Weight in a distant band can pull a mark far out, and the centre too.", "The shares of the highest filled and the lowest empty state are means over any states that are degenerate with them. Those within 0.3 eV can differ, since a flatter band nearby can outweigh that state.", "The rest of the states lies in shells that aren't named, such as most elements' outer s, or in no orbital, as between the atoms. Most metals' empty p shells aren't projected on, so their neighbours' counts and shares take in part of that weight.", "The remaining notes are on the crystal's structure and ground state.", "r²SCAN can choose the wrong magnetic order, or give one to a crystal that really has none."], "caution": "The crystal's structure or ground state is in some doubt; see the notes after the results.", "values": {"filled_shells": {"Cu 3d": {"electrons_per_atom": 9.7, "centre_eV": -2.14, "lower_mark_eV": -4.1, "upper_mark_eV": -1.0}, "Cr 3d": {"electrons_per_atom": 4.7, "centre_eV": -2.69, "lower_mark_eV": -6.0, "upper_mark_eV": -1.1}, "S 3p": {"electrons_per_atom": 4.8, "centre_eV": -4.08, "lower_mark_eV": -6.1, "upper_mark_eV": -1.1}}, "shares_within_0.3_eV_of_the_valence_band_top_percent": {"S 3p": 52, "Cu 3d": 36, "Cr 3d": 9, "the rest": 3}, "shares_within_0.3_eV_of_the_conduction_band_bottom_percent": {"Cr 3d": 60, "S 3p": 21, "Cu 3d": 3, "the rest": 16}, "shares_of_the_highest_filled_state_percent": {"S 3p": 65, "Cu 3d": 34, "the rest": 1}, "shares_of_the_lowest_empty_state_percent": {"Cr 3d": 57, "S 3p": 23, "Cu 3d": 3, "the rest": 17}}, "structure": {"cell": {"a": 3.513, "c": 18.343}, "sites": [["Cu", "3a", 0, 0, 0], ["Cr", "3a", 0, 0, 0.1466], ["S", "3a", 0, 0, 0.4007], ["S", "3a", 0, 0, 0.8807]], "relaxed_in": "r²SCAN", "starting_structure": "a measured one from the Crystallography Open Database"}, "ground_state": {"method": "r²SCAN", "program": "our DFT code", "energy_above_hull_meV_per_atom": 10, "magnetic_order": "antiferromagnetic"}, "notes_on_the_results": {"notes": ["The remaining notes are on the crystal's structure and ground state.", "Learned potentials relaxed some other structures of this formula and put them higher, and DFT didn't calculate them, so one may still be lower.", "Without a U, the gap in r²SCAN of a compound with moments on an open d shell can be several times too narrow."]}, "run_times": {"this_property": ["Our DFT code, r²SCAN single point with density of states (8 atoms, 10×10×10 k-mesh, 18×18×18 k-mesh for the density of states, spin-polarised): 52 s on 16 vCPUs (AMD EPYC)."]}}